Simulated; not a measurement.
{"formula": "Y3AgGa3Ge2", "space_group": "P-62m", "property": "optical response and colour of a metal", "method": {"name": "r²SCAN", "program": "dft", "known_error": "In our tests on 21 metals, its reflectance near 633 nm missed the measured one by 4 percentage points in the median, but by 19 to 28 in copper, TiN and AuAl₂, and in an earlier test by 38 in VN."}, "notes": ["The spectrum is that of independent particles, without local fields or spin–orbit coupling. The free electrons' damping isn't calculated, but taken as 0.1 eV. The transitions between bands are smeared by 0.1 eV, and their lifetimes, which would smooth peaks and dips, are left out.", "A reflectance is a flat surface's at normal incidence, and the colour is that of its mirror reflection in daylight. They and ε are means over polarisations. The film is free-standing and has that mean ε, and the sunlight is AM1.5G. The sphere is far smaller than the wavelength, and a value for a range is a mean over photon energy. The dip is the lowest clear local minimum from 390 to 750 nm, and its place is only rough.", "The lowest plasmon is taken as the first energy at which ε₁ rises through zero with an ε₂ under 2, or under 5 if that zero is sharp. The strongest peak of energy loss can lie far higher. Over 8 eV ε₁ often grazes zero, so the plasmon can be many eV wide, and another zero could have counted. Its energy hasn't been tested against measurement."], "structure": {"cell": {"a": 7.078, "c": 4.234}, "sites": [["Y", "3f", 0.4108, 0, 0], ["Ag", "1a", 0, 0, 0], ["Ga", "3g", 0.7559, 0, 0.5], ["Ge", "2d", "1/3", "2/3", 0.5]], "relaxed_in": "r²SCAN", "starting_structure": "a calculated one from the Alexandria database"}, "values": {"unscreened_plasma_energy_of_free_electrons_eV": 3.5, "least_unscreened_plasma_energy_over_polarisations_eV": 3.31, "polarisation_of_plasmon_and_onset": "none, as they are those of the mean ε", "lowest_plasmon_eV": 14.56, "interband_onset_eV": null, "reflectance_percent": {"450 nm": 57, "550 nm": 54, "633 nm": 52, "650 nm": 51}, "permittivity_at_633_nm": {"ε1": 6.0, "ε2": 23}, "dip_in_reflectance": {"wavelength_nm": 660, "reflectance_percent": 51}, "interband_ε2": {"0.5 eV": 42, "0.75 eV": 55, "1 eV": 36, "1.25 eV": 32, "1.5 eV": 29, "2 eV": 23, "3 eV": 19, "5 eV": 6.7}, "colour_CIELAB": {"L*": 79, "a*": -1, "b*": -3, "C*": 3}, "sunlight_absorbed_by_an_opaque_piece_percent": 42, "daylight_through_a_10_nm_film_percent": 18, "width_of_hyperbolic_range_eV": 0.0, "absorption_of_a_small_sphere_in_water_um2_per_um3": {"400 to 700 nm": 12, "700 to 1350 nm": 4.7}, "mean_interband_ε2_from_800_to_2500_nm": 39}, "ground_state": {"method": "r²SCAN", "program": "dft", "energy_above_hull_meV_per_atom": 80, "magnetic_order": "none"}, "notes_on_the_results": {"notes": ["The free electrons' plasma energy is 3.50 eV (3.6 across c and 3.3 along c). The mean ε₁ first rises through zero at 0.46 eV, but with an ε₂ of 52 that is too damped to count as a plasmon. The lowest zero that is sharp, or has little loss, is the plasmon at 14.56 eV.", "Up to 8 eV, the mean ε₂ of the transitions between bands has a local peak of 55 at 0.7 eV. It is already over 1 at 0.3 eV, the lowest energy that is looked at, so no onset is given. A clear window, in which it stays under 1 just above the plasmon, is looked for only where the plasmon lies under 5 eV.", "At 633 nm, depending on the polarisation, it reflects 54% across c and 48% along c, a contrast of 6 points.", "The absorption of a small sphere of it in water has no strong, clear peak between 0.5 and 5 eV, but rises to 75 μm² per μm³ by 5 eV. The sphere's plasmon needs ε₁ near −3.5 and a small ε₂.", "From 2.99 eV to 3.91 eV, ε₁ is negative for one polarisation and positive for another, and that is the widest of several such stretches. But to count as hyperbolic it has to be larger in size than ε₂ in both, and no such range is 0.05 eV wide. Within that stretch it comes nearest at 3.40 eV, where ε is −9.4 + 14i across c and 7.4 + 9.5i along c."]}, "run_times": {"this_property": ["r²SCAN single point with independent-particle optics (9 atoms, 360 k-points, 129 bands, k·p interpolation between the k-points): 87 s on 4 vCPUs (AMD EPYC)."]}}